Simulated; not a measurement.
{"formula": "FeNi4Cu", "space_group": "Pmmm", "property": "plasma frequency and Fermi velocity", "method": {"name": "r²SCAN", "program": "The DFT code and BoltzTraP2 26.3.1", "known_error": "In our tests on 28 metals, its plasma frequencies missed the measured ones by 13% in the median and were mostly too high, most of all in the magnets Fe and FeSn, at 1.7 and 2.6 times the measured."}, "notes": ["BoltzTraP2 interpolated the bands from 512 irreducible k-points. The sums over the Fermi surface are at 300 K, without spin–orbit coupling. The plasma frequency is Drude's, unscreened. All electrons are taken to have one mean free path λ, which isn't calculated. Correlations that make electrons heavier are left out.", "These are the figures of the magnetic order that is given, and can change much with that order.", "The remaining notes are on the crystal's structure and ground state.", "r²SCAN puts the magnetic metals Cr, Fe and Co too low in energy beside many of their compounds, so one that has been made can seem unstable, most of all where that element is among its competing phases.", "r²SCAN can give a metal moments that are too large, or that the real one lacks, and can choose the wrong order."], "caution": "The crystal's structure or ground state is in some doubt; see the notes after the results.", "structure": {"cell": {"a": 2.492, "b": 3.5, "c": 7.482}, "sites": [["Fe", "1a", 0, 0, 0], ["Ni", "2q", 0, 0, 0.3325], ["Ni", "2t", 0.5, 0.5, 0.1679], ["Cu", "1h", 0.5, 0.5, 0.5]], "relaxed_in": "r²SCAN", "starting_structure": "a calculated one from the Alexandria database"}, "values": {"plasma_frequency_eV": 6.06, "rms_fermi_velocity_1e5_m_per_s": 3.58, "resistivity_times_mean_free_path_1e-16_ohm_m2": 7.3, "lowest_plasma_frequency_eV": 5.63, "highest_plasma_frequency_eV": 6.81, "resistivity_times_mean_free_path_along_best_axis_1e-16_ohm_m2": 4.64, "resistivity_times_mean_free_path_along_worst_axis_1e-16_ohm_m2": 11.5, "spin_polarisation_of_current_percent": 67}, "ground_state": {"method": "r²SCAN", "program": "dft", "energy_above_hull_meV_per_atom": 87, "magnetic_order": "ferromagnetic", "kind_of_order_is_decided_in_this_method": false}, "notes_on_the_results": {"notes": ["The plasma frequency is 6.81 eV along a, 5.68 along b and 5.63 along c, with a root mean square of 6.06.", "The resistivity times λ is 4.64 × 10⁻¹⁶ Ω m² along a, 9.27 along b and 11.5 along c, with a harmonic mean of 7.30.", "The mean plasma frequency is 5.55 eV for the majority spin and 2.45 eV for the minority spin, which add in squares. In these sums the two spins have 0.15 and 1.04 states per eV and atom, with root-mean-square velocities of 9.29 and 1.55 × 10⁵ m/s. With one relaxation time, the current's spin polarisation is 67%, in favour of the majority spin.", "The remaining notes are on the crystal's structure and ground state.", "The magnetic order is undecided, since the lowest states are too close to rank with confidence."]}, "run_times": {"this_property": ["r²SCAN single point with band energies, 3 runs (6 atoms, 1,408 k-points, spin-polarised): from 33 s (bands at 210 k-points) to 51 s (bands at 512 k-points) on 16 vCPUs (Intel Xeon), summing to 2.0 min.", "BoltzTraP2, band interpolation and Boltzmann transport, 2 runs (6 atoms, 17 bands): 27 s (210 irreducible k-points) and 33 s (512 irreducible k-points) on 4 vCPUs (AMD EPYC).", "Together these used 36 vCPU-minutes."]}}